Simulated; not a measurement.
{"formula": "Pb2VO(PO4)2", "space_group": "P2_1/c", "property": "Bader charges", "method": {"name": "r²SCAN+U (U = 1 eV on V), with Bader's analysis of the density", "program": "our DFT code", "known_error": "In our tests on over 100 crystals, our DFT code's and VASP's mean charges of an element differed by 0.01 e in the median, and by about 0.3 e at most, in perchlorates, where our DFT code's match a calculation with all the electrons."}, "notes": ["Sites are numbered by element in the order of the structure's list, and are given only where an element's atoms differ by 0.05 e or more.", "A Bader charge is not an oxidation state: in a salt it's usually smaller, and in an alloy it also counts how the atoms share the space.", "Our own script averages the atoms' charges, and gives any maximum of the density on a bond between two like atoms of a non-metal or metalloid to those atoms.", "The values leave out spin–orbit coupling.", "The remaining notes are on the crystal's structure and ground state.", "r²SCAN+U can choose the wrong magnetic order, or give one to a crystal that really has none.", "A U can give moments to a compound with one d electron that really has none, as it does the metal SrVO₃, and VO₂, whose ions really pair."], "caution": "The crystal's structure or ground state is in some doubt; see the notes after the results.", "values": {"mean_charges_e": {"Pb": 1.53, "V": 2.19, "P": 3.87, "O": -1.44}, "charges_of_unlike_sites_e": {"O1": -1.52, "O2": -1.52, "O3": -1.52, "O4": -1.53, "O5": -1.51, "O6": -1.51, "O7": -0.88, "O8": -1.49, "O9": -1.49}, "mean_basin_volumes_Å3": {"Pb": 23.0, "V": 7.4, "P": 2.8, "O": 14.9}}, "structure": {"cell": {"a": 9.872, "b": 9.061, "c": 8.774, "beta": 100.51}, "sites": [["Pb", "4e", 0.1396, 0.1926, 0.0205], ["Pb", "4e", 0.2158, 0.643, 0.8941], ["V", "4e", 0.437, 0.0009, 0.7425], ["P", "4e", 0.0756, 0.5468, 0.232], ["P", "4e", 0.4671, 0.2498, 0.4958], ["O", "4e", 0.0565, 0.0991, 0.3777], ["O", "4e", 0.0601, 0.1213, 0.7509], ["O", "4e", 0.0903, 0.6177, 0.3958], ["O", "4e", 0.2048, 0.5847, 0.164], ["O", "4e", 0.3703, 0.1518, 0.5731], ["O", "4e", 0.3712, 0.1493, 0.8839], ["O", "4e", 0.4008, 0.5347, 0.7239], ["O", "4e", 0.4289, 0.6617, 0.3885], ["O", "4e", 0.4384, 0.6505, 0.0807]], "relaxed_in": "r²SCAN+U (U = 1 eV on V)", "starting_structure": "a measured one from the Crystallography Open Database"}, "ground_state": {"method": "r²SCAN+U", "program": "our DFT code", "energy_above_hull_meV_per_atom": 0, "magnetic_order": "antiferromagnetic", "kind_of_order_is_decided_in_this_method": false}, "notes_on_the_results": {"notes": ["The remaining notes are on the crystal's structure and ground state.", "The magnetic order is undecided, since the lowest states are too close to rank with confidence.", "The gap depends on the order: in r²SCAN+U and on the same k-points, another state, with a net moment of 1.0 μB per formula unit, has a gap that is 0.23 eV narrower."]}, "run_times": {"this_property": ["Our DFT code, r²SCAN+U single point with Bader charges (56 atoms, 60 k-points, spin-polarised): 6.2 min on 16 vCPUs (AMD EPYC)."]}}